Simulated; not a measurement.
{"series": "Ions by the loss of OH from SiH(OH)ₙ, in the gas", "what_changes": "the number of OH ligands, n", "about": "These values are gathered from the members' own records, and the series may have further members that aren't given here. A pair of members is compared in the methods that have both. The methods disagree on it if two put it in opposite orders, each by more than any stated margin, and it's otherwise too close to tell if one is within that margin. Signs are counted likewise. A percentage is null where the mean size is within the margin. Agreement between methods doesn't show that they're right.", "quantities": [{"quantity": "the threshold at 0 K of dissociative attachment, with the electron on what is lost, in eV", "methods_and_checks": ["A threshold is the least energy that an electron has to bring for the parts at rest, with no barrier or resonance calculated, and a negative one means that the step gives out energy. Single points in PySCF, in a triple-zeta basis with diffuse functions (quadruple zeta for CCSD(T)), on ωB97X-D3(BJ) structures, with a shared spin–orbit shift and, unless the value is vertical, zero-point energy. A member may never have been made. Each ion has the lowest form that any start reached. Other isomers weren't searched for, and may lie lower. Thresholds of attachment aren't checked against measurements."], "members": [{"member": "e⁻ + SiH(OH) → SiH + OH⁻", "ωB97M-V": 3.47, "PBE0-D3(BJ)": 3.37, "r²SCAN-D4": 3.37, "B2GP-PLYP-D3(BJ)": 3.34, "CCSD(T)": 3.35}, {"member": "e⁻ + SiH(OH)2 → SiH(OH) + OH⁻", "ωB97M-V": 2.09, "PBE0-D3(BJ)": 2.42, "r²SCAN-D4": 2.54, "B2GP-PLYP-D3(BJ)": 2.25, "CCSD(T)": 2.14}, {"member": "e⁻ + SiH(OH)3 → SiH(OH)2 + OH⁻", "ωB97M-V": 4.11, "PBE0-D3(BJ)": 3.96, "r²SCAN-D4": 3.92, "B2GP-PLYP-D3(BJ)": 4.0, "CCSD(T)": 4.06}], "agreement": {"margin": 0.05, "all methods": {"on_each_member's_sign": {"agree": 3, "disagree": 0}, "on_each_pair's_order": {"agree": 3, "disagree": 0}}, "PBE0-D3(BJ) against ωB97M-V": {"on_each_member's_sign": {"agree": 3, "disagree": 0}, "on_each_pair's_order": {"agree": 3, "disagree": 0}, "mean_difference": 0.0267, "mean_absolute_difference_as_percent_of_the_mean_size": 6.0, "mean_absolute_difference_in_changes_between_members_as_percent_of_their_mean_size": 23.8}, "r²SCAN-D4 against ωB97M-V": {"on_each_member's_sign": {"agree": 3, "disagree": 0}, "on_each_pair's_order": {"agree": 3, "disagree": 0}, "mean_difference": 0.0533, "mean_absolute_difference_as_percent_of_the_mean_size": 7.7, "mean_absolute_difference_in_changes_between_members_as_percent_of_their_mean_size": 31.7}, "B2GP-PLYP-D3(BJ) against ωB97M-V": {"on_each_member's_sign": {"agree": 3, "disagree": 0}, "on_each_pair's_order": {"agree": 3, "disagree": 0}, "mean_difference": -0.0267, "mean_absolute_difference_as_percent_of_the_mean_size": 4.1, "mean_absolute_difference_in_changes_between_members_as_percent_of_their_mean_size": 14.4}, "CCSD(T) against ωB97M-V": {"on_each_member's_sign": {"agree": 3, "disagree": 0}, "on_each_pair's_order": {"agree": 3, "disagree": 0}, "mean_difference": -0.04, "mean_absolute_difference_as_percent_of_the_mean_size": 2.3, "mean_absolute_difference_in_changes_between_members_as_percent_of_their_mean_size": 8.4}}}, {"quantity": "the threshold at 0 K of dissociative ionisation, in eV", "methods_and_checks": ["A threshold is the least energy that an electron has to bring for the parts at rest, with no barrier or resonance calculated, and a negative one means that the step gives out energy. Single points in PySCF, in a triple-zeta basis with diffuse functions (quadruple zeta for CCSD(T)), on ωB97X-D3(BJ) structures, with a shared spin–orbit shift and, unless the value is vertical, zero-point energy. A member may never have been made. Each ion has the lowest form that any start reached. Other isomers weren't searched for, and may lie lower. The check that follows covers only the members that are marked as within it. On 16 measured thresholds of dissociative ionisation (of halomethanes, three hydrides and three carbonyls), ωB97M-V is off by a mean of 0.25 eV (2.1%), which passes the limit of 3% that was set beforehand, as do its trends."], "members": [{"member": "e⁻ + SiH(OH) → SiH⁺ + OH + 2 e⁻", "ωB97M-V": 12.9, "PBE0-D3(BJ)": 13.03, "r²SCAN-D4": 13.18, "B2GP-PLYP-D3(BJ)": 12.94, "CCSD(T)": 13.04}, {"member": "e⁻ + SiH(OH)2 → SiH(OH)⁺ + OH + 2 e⁻", "ωB97M-V": 12.51, "PBE0-D3(BJ)": 12.58, "r²SCAN-D4": 12.63, "B2GP-PLYP-D3(BJ)": 12.57, "CCSD(T)": 12.69}, {"member": "e⁻ + SiH(OH)3 → SiH(OH)2⁺ + OH + 2 e⁻", "ωB97M-V": 12.53, "PBE0-D3(BJ)": 12.49, "r²SCAN-D4": 12.52, "B2GP-PLYP-D3(BJ)": 12.53, "CCSD(T)": 12.66}], "agreement": {"margin": 0.05, "all methods": {"on_each_member's_sign": {"agree": 3, "disagree": 0}, "on_each_pair's_order": {"agree": 2, "disagree": 0, "too_close_to_tell": 1}}, "PBE0-D3(BJ) against ωB97M-V": {"on_each_member's_sign": {"agree": 3, "disagree": 0}, "on_each_pair's_order": {"agree": 2, "disagree": 0, "too_close_to_tell": 1}, "mean_difference": 0.0533, "mean_absolute_difference_as_percent_of_the_mean_size": 0.6, "mean_absolute_difference_in_changes_between_members_as_percent_of_their_mean_size": 43.6}, "r²SCAN-D4 against ωB97M-V": {"on_each_member's_sign": {"agree": 3, "disagree": 0}, "on_each_pair's_order": {"agree": 2, "disagree": 0, "too_close_to_tell": 1}, "mean_difference": 0.13, "mean_absolute_difference_as_percent_of_the_mean_size": 1.1, "mean_absolute_difference_in_changes_between_members_as_percent_of_their_mean_size": 74.4}, "B2GP-PLYP-D3(BJ) against ωB97M-V": {"on_each_member's_sign": {"agree": 3, "disagree": 0}, "on_each_pair's_order": {"agree": 2, "disagree": 0, "too_close_to_tell": 1}, "mean_difference": 0.0333, "mean_absolute_difference_as_percent_of_the_mean_size": 0.3, "mean_absolute_difference_in_changes_between_members_as_percent_of_their_mean_size": 15.4}, "CCSD(T) against ωB97M-V": {"on_each_member's_sign": {"agree": 3, "disagree": 0}, "on_each_pair's_order": {"agree": 2, "disagree": 0, "too_close_to_tell": 1}, "mean_difference": 0.15, "mean_absolute_difference_as_percent_of_the_mean_size": 1.2, "mean_absolute_difference_in_changes_between_members_as_percent_of_their_mean_size": 12.8}}}, {"quantity": "the threshold at 0 K of dissociative attachment, with the electron on what remains, in eV", "methods_and_checks": ["A threshold is the least energy that an electron has to bring for the parts at rest, with no barrier or resonance calculated, and a negative one means that the step gives out energy. Single points in PySCF, in a triple-zeta basis with diffuse functions (quadruple zeta for CCSD(T)), on ωB97X-D3(BJ) structures, with a shared spin–orbit shift and, unless the value is vertical, zero-point energy. A member may never have been made. Each ion has the lowest form that any start reached. Other isomers weren't searched for, and may lie lower. Thresholds of attachment aren't checked against measurements."], "members": [{"member": "e⁻ + SiH(OH) → SiH⁻ + OH", "ωB97M-V": 4.04, "PBE0-D3(BJ)": 3.61, "r²SCAN-D4": 3.52, "B2GP-PLYP-D3(BJ)": 3.93, "CCSD(T)": 3.88}, {"member": "e⁻ + SiH(OH)2 → SiH(OH)⁻ + OH", "ωB97M-V": 3.58, "PBE0-D3(BJ)": 3.53, "r²SCAN-D4": 3.59, "B2GP-PLYP-D3(BJ)": 3.71, "CCSD(T)": 3.62}, {"member": "e⁻ + SiH(OH)3 → SiH(OH)2⁻ + OH", "ωB97M-V": 4.61, "PBE0-D3(BJ)": 4.54, "r²SCAN-D4": 4.62, "B2GP-PLYP-D3(BJ)": 4.73, "CCSD(T)": 4.7}], "agreement": {"margin": 0.05, "all methods": {"on_each_member's_sign": {"agree": 3, "disagree": 0}, "on_each_pair's_order": {"agree": 2, "disagree": 1}}, "PBE0-D3(BJ) against ωB97M-V": {"on_each_member's_sign": {"agree": 3, "disagree": 0}, "on_each_pair's_order": {"agree": 3, "disagree": 0}, "mean_difference": -0.183, "mean_absolute_difference_as_percent_of_the_mean_size": 4.5, "mean_absolute_difference_in_changes_between_members_as_percent_of_their_mean_size": 36.9}, "r²SCAN-D4 against ωB97M-V": {"on_each_member's_sign": {"agree": 3, "disagree": 0}, "on_each_pair's_order": {"agree": 2, "disagree": 1}, "mean_difference": -0.167, "mean_absolute_difference_as_percent_of_the_mean_size": 4.4, "mean_absolute_difference_in_changes_between_members_as_percent_of_their_mean_size": 51.5}, "B2GP-PLYP-D3(BJ) against ωB97M-V": {"on_each_member's_sign": {"agree": 3, "disagree": 0}, "on_each_pair's_order": {"agree": 3, "disagree": 0}, "mean_difference": 0.0467, "mean_absolute_difference_as_percent_of_the_mean_size": 2.9, "mean_absolute_difference_in_changes_between_members_as_percent_of_their_mean_size": 23.3}, "CCSD(T) against ωB97M-V": {"on_each_member's_sign": {"agree": 3, "disagree": 0}, "on_each_pair's_order": {"agree": 3, "disagree": 0}, "mean_difference": -0.01, "mean_absolute_difference_as_percent_of_the_mean_size": 2.4, "mean_absolute_difference_in_changes_between_members_as_percent_of_their_mean_size": 24.3}}}]}